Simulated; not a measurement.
{"formula": "Au2InGa2", "space_group": "P6_3/mmc", "property": "relaxed structure and formation energy", "method": {"name": "r²SCAN", "program": "our DFT code", "known_error": "On alloys and other crystals with few anions or none in our tests, it missed measured formation enthalpies by 0.05 eV per atom and volumes by 1.5% on average."}, "notes": ["A learned potential took the relaxation's first steps, and DFT finished it. No distortion of lower symmetry was looked for, except any that an order of spins or orbitals brings, so the crystal may be unstable against one.", "The values with spin–orbit coupling rest on a further run, with no atom moved. All the others leave it out. In our tests on six compounds, our DFT code and VASP differed by 0.01 eV per atom on average in the coupling's effect on the formation energy.", "The hull is built from a list of measured and predicted phases of these elements, in the same method. Most of those were relaxed by a learned potential and then loosely by DFT, which in a few left the potential's cell as it was.", "In our tests the cohesive energies of 22 transition metals missed by 0.4 eV per atom on average, and a compound carries its elements' errors in proportion.", "The states at the Fermi level are averaged over about 0.1 eV.", "The formation energy is relative to fcc Au, tetragonal In and α-Ga.", "Our list of phases has no other structure of this formula, so none was compared."], "structure": {"cell": {"a": 4.224, "c": 13.046}, "sites": [["Au", "4f", "1/3", "2/3", 0.138], ["In", "2b", 0, 0, 0.25], ["Ga", "4f", "1/3", "2/3", 0.5626]], "relaxed_in": "r²SCAN", "before_relaxation": {"source": "a calculated one from the Materials Project", "space_group": "P6_3/mmc", "cell": {"a": 4.239, "c": 12.992}, "sites": [["Au", "4f", "1/3", "2/3", 0.1376], ["In", "2b", 0, 0, 0.25], ["Ga", "4f", "1/3", "2/3", 0.564]]}}, "values": {"formation_energy_eV_per_atom": -0.267, "energy_above_hull_meV_per_atom": 0, "cohesive_energy_eV_per_atom": 3.25, "band_gap_eV": 0.0, "states_at_fermi_level_per_eV_per_atom": 0.32, "unenhanced_sommerfeld_coefficient_mJ_per_K2_per_mol_of_atoms": 0.76, "density_g_per_cm3": 10.68, "volume_Å3_per_atom": 20.16, "magnetic_order": "none", "formation_energy_with_spin_orbit_eV_per_atom": -0.29, "band_gap_with_spin_orbit_eV": 0.0, "states_at_fermi_level_with_spin_orbit_per_eV_per_atom": 0.32, "dimensions_of_bonding": 3, "is_polar": false, "nearest_neighbours_Å": {"Au–Ga": 2.62, "Au–In": 2.84}, "neighbours": {"Au": "4 Ga (1 at 2.62 and 3 at 2.63 Å), 3 In at 2.84 Å and 1 Au at 2.92 Å", "In": "6 Au at 2.84 Å and 6 Ga at 3.45 Å", "Ga": "4 Au (1 at 2.62 and 3 at 2.63 Å), 3 Ga at 2.94 Å and 3 In at 3.45 Å"}, "lowest_mixture_of_other_formulas": [{"formula": "AuGa", "space_group": "Pnma", "share_of_atoms": 0.4, "formation_energy_eV_per_atom": -0.219, "structure_is_from": "the Materials Project"}, {"formula": "AuGa2", "space_group": "Fm-3m", "share_of_atoms": 0.3, "formation_energy_eV_per_atom": -0.225, "structure_is_from": "the Materials Project"}, {"formula": "AuIn2", "space_group": "Fm-3m", "share_of_atoms": 0.3, "formation_energy_eV_per_atom": -0.312, "structure_is_from": "the Materials Project"}], "energy_above_that_mixture_meV_per_atom": -18}, "notes_on_the_results": {"notes": ["The relaxed crystal is itself among the listed phases, one from the Materials Project, and the Materials Project or the COD lists a sample in its space group.", "No lower state came from starting with parallel spins."]}, "run_times": {"relaxation_and_ground_state": ["Our DFT code, r²SCAN single point, 5 runs (10 atoms): from 5 s (243 k-points, light settings) to 24 s (243 k-points, spin-polarised, light settings) on 4 vCPUs (AMD EPYC), summing to 86 s.", "Our DFT code, r²SCAN relaxation, 2 runs (10 atoms): 20 s (243 k-points, 5 steps) and 39 s (576 k-points, 6 steps) on 16 vCPUs (AMD EPYC).", "Our DFT code, r²SCAN single point with band energies (10 atoms, 243 k-points, bands at 108 k-points): 10 s on 16 vCPUs (AMD EPYC).", "Our DFT code, r²SCAN single point with density of states (10 atoms, 147 k-points, 1,176-point k-mesh for the density of states): 18 s on 4 vCPUs (Intel Xeon 6975P-C).", "Our DFT code, r²SCAN+SOC single point with density of states (10 atoms, 147 k-points, 1,176-point k-mesh for the density of states): 7 s on one H100 GPU.", "Together these used 25 vCPU-minutes and 7 s of an H100."]}}